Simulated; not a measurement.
{"formula": "Sr2YWO6", "space_group": "C2/m", "property": "band gap", "method": {"name": "HSE06, without phonons or spin–orbit coupling", "program": "dft", "known_error": "In our one test on a magnet of a 4d or 5d metal HSE06's gap was about 2 eV wider than the measured one, and in 44 magnetic insulators of 3d metals it missed by 0.7 eV on average."}, "notes": ["Those differ slightly, which adds to the error of any difference between the runs, and can by itself fail a check.", "Whether the gap is direct is judged in the zone of the magnetic cell, which is twice as large as the crystal's primitive cell and folds its bands.", "Spin–orbit coupling, which is left out, may change this gap.", "An atomic sphere holds only a third to three quarters of a 4d or 5d ion's spin.", "The remaining notes are on the crystal's structure and ground state.", "The gap in r²SCAN+U may be too narrow, but a U on Mo or W can also open a gap in a crystal that is really a metal.", "The magnetic orders were compared without spin–orbit coupling, which is strong on W, and can change which is lowest.", "r²SCAN+U can choose the wrong magnetic order, or give one to a crystal that really has none.", "A U can give moments to a compound with one d electron that really has none, as it does the metal SrVO₃, and VO₂, whose ions really pair."], "caution": "Some of these results are doubtful; see the notes after them.", "structure": {"cell": {"a": 9.971, "b": 5.873, "c": 5.891, "beta": 125.62}, "sites": [["Sr", "4i", 0.2477, 0, 0.7315], ["Y", "2a", 0, 0, 0], ["W", "2d", 0, 0.5, 0.5], ["O", "4i", 0.2721, 0, 0.1854], ["O", "8j", 0.0491, 0.2604, 0.3126]], "relaxed_in": "r²SCAN+U (U = 3 eV on W)", "starting_structure": "a calculated one from the Alexandria database"}, "values": {"band_gap_eV": 1.23, "gap_type": "indirect", "least_direct_gap_eV": 1.31, "band_gap_with_spin_orbit_eV": null, "sizes_of_the_largest_moments_within_atomic_spheres_μB": {"W": 0.41}}, "ground_state": {"method": "r²SCAN+U", "program": "dft", "energy_above_hull_meV_per_atom": 17, "band_gap_eV": 1.33, "band_gap_with_spin_orbit_eV": 1.31, "magnetic_order": "antiferromagnetic"}, "notes_on_the_results": {"notes": ["HSE06 can hold up moments and open a false gap in a compound of a 4d or 5d metal that is really a metal, as many ruthenates and molybdates are.", "HSE06 with spin–orbit coupling isn't set up here for magnets. The change that the coupling makes in r²SCAN+U would leave a gap of 1.21 eV, but what it does to this partly filled shell there needn't hold in HSE06.", "The remaining notes are on the crystal's structure and ground state.", "The lowest calculated mixture of competing phases rests on the fitted energy of W, with which that metal's compounds are usually off by 0.1 eV for each of its atoms, and seldom by over 0.3. Alloys and other metal-rich compounds of W are left out in r²SCAN+U, and one of them might lower the mixture."]}, "run_times": {"this_property": ["HSE06 single point with band energies (20 atoms, 24 k-points, bands at 5 k-points, spin-polarised): 76 s on 16 vCPUs (AMD EPYC).", "PBEsol+U single point, 2 runs (20 atoms, 8 k-points, spin-polarised): 11 s each on 4 vCPUs (AMD EPYC).", "PBEsol+U search for the lowest filling of the orbitals (20 atoms, 8 k-points, spin-polarised, light settings): 36 s on 4 vCPUs (AMD EPYC).", "HSE06 single point with band energies (20 atoms, 24 k-points, bands at 5 k-points, spin-polarised): 4.7 min on 16 vCPUs (AMD EPYC).", "Together these used 99 vCPU-minutes."]}}